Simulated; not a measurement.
{"formula": "Na2Se", "space_group": "Fm-3m", "property": "point defect", "of": {"defect": "V on Na's site"}, "method": {"name": "r²SCAN+rVV10 supercell at one k-point, searched from several starting structures in PBEsol, corrected for its size, and set against HSE06's band edges", "program": "VASP 6.6.1, with our DFT code for the band edges and the permittivity, and pydefect 0.10.1 for the correction", "known_error": "Twenty-nine levels of Ti to Cu, nearly all in tetrahedral semiconductors, were 0.2 eV from measured ones on average, but both in gaps of over 3.5 eV were 0.8 too high; formation energies were 0.5 eV off for Schottky and Frenkel pairs, nearly all in halides, and a like calculation of neutral oxygen vacancies was 0.8 eV off."}, "notes": ["Charges from +4 to −2 were calculated, in a supercell of 48 atoms whose images lie 11.7 Å apart. There, at one mean-value k-point, away from Γ, VASP relaxed 36 defect structures with PBEsol, and then, with r²SCAN+rVV10, the best at each charge that the defect held. A relaxation stops, often at its first step in the second functional, once it is predicted to gain under 4 meV more in the first or 8 meV in the second, and that gain is counted. One that runs out of steps may have up to 50 meV left. The size correction (after Kumagai and Oba) uses a static permittivity of 6.3.", "Where V has a partly filled d or f shell, its levels are less sure, since r²SCAN misplaces such a shell.", "The remaining notes are on the crystal's structure and ground state.", "The gap in r²SCAN+rVV10 is typically 20 to 30% too narrow, by our tests."], "caution": "Some of these results are doubtful; see the notes after them.", "structure": {"cell": {"a": 6.751}, "sites": [["Na", "8c", 0.25, 0.25, 0.25], ["Se", "4a", 0, 0, 0]], "relaxed_in": "r²SCAN+rVV10", "starting_structure": "a measured one from the Crystallography Open Database"}, "values": {"host_band_gap_eV": 3.04, "stable_charges": [2, 1, 0], "transition_levels": [{"charges": "+2/+1", "above_valence_band_eV": 1.12, "below_conduction_band_eV": 1.92}, {"charges": "+1/0", "above_valence_band_eV": 2.8, "below_conduction_band_eV": 0.24}], "formation_energy_with_fermi_level_at_valence_band_top_eV": {"+3": -1.19, "+2": -1.69, "+1": -0.57, "0": 2.24}, "formation_energy_with_fermi_level_in_mid_gap_eV": 0.95, "growth_for_these_energies": {"favours_the_defect": "most", "chemical_potentials_from_elements_at_0_K_eV": {"V": 0.0, "Na": -0.81}, "in_equilibrium_with": ["elemental V", "solid VSe from the Materials Project"]}, "unpaired_electrons": {"+2": 2, "+1": 3, "0": 4}, "capture_of_a_carrier": {"charge_before": 2, "captures": "electron", "zero_phonon_line_eV": 1.92, "relaxation_energy_eV": 0.72, "mean_phonon_energy_meV": 15, "huang_rhys_factor": 47.6, "classical_barrier_to_nonradiative_capture_eV": 0.5, "emission_peak_if_radiative_eV": 1.2, "emission_width_at_300_K_eV": 0.46}}, "ground_state": {"method": "r²SCAN+rVV10", "program": "our DFT code", "energy_above_hull_meV_per_atom": 0, "magnetic_order": "none"}, "notes_on_the_results": {"notes": ["Aligned by the mean electrostatic potential, HSE06's valence-band top lies 0.33 eV below r²SCAN+rVV10's, and its conduction-band bottom 0.06 eV above r²SCAN+rVV10's, whose gap is 2.65 eV with the supercell's settings. Unless it is said below, a deep level stays put while those edges move, so its depth changes by that edge's shift.", "At a charge of +2, with two unpaired electrons and 95% of the atoms' spin on one V, it has 4 Se at 2.54 Å and 6 Na at 3.50 Å, where Na had 4 Se at 2.92 Å and 6 Na at 3.38 Å. At a charge of +1, with three unpaired electrons and 98% of the atoms' spin on one V, it has 4 Se at 2.67 Å and 6 Na at 3.44 to 3.47 Å, where Na had 4 Se at 2.92 Å and 6 Na at 3.38 Å. At a charge of 0, with four unpaired electrons and 96% of the atoms' spin on one V, it has 4 Se at 2.77 Å and 6 Na at 3.39 to 3.42 Å, where Na had 4 Se at 2.92 Å and 6 Na at 3.38 Å.", "At a charge of +2 the defect can capture an electron from the conduction-band bottom, which frees 1.92 eV. The atoms then move, by 2.7 amu^½ Å in mass-weighted distance, and give 0.72 eV to phonons, so the emission peaks at 1.20 eV. Of that relaxation, 0.25 eV is the correction for the cell's size, mostly for the ions' polarisation beyond it. The motion and its forces are only those within the cell. By the forces that set off that motion, the phonons' mean energy is 15 meV, and so the Huang–Rhys factor is 48. That makes the band 0.25 eV wide at half its height in the cold, and 0.46 eV at 300 K. The two states' parabolas cross 0.50 eV up, which is the classical barrier to capture without light. Any error in HSE06's gap passes into these energies. Stiff modes rule the phonons' mean energy, so the Huang–Rhys factor is a lower bound. This isn't the light of a transition within V's own d or f shells, which wasn't calculated. In our tests in GaN, this method's emission peaks were 0.15 to 0.9 eV too low.", "With the Fermi level at the valence-band top, the formation energy is −0.13 eV at a charge of +4. By these runs that charge is never stable, and in a larger cell the defect may not keep it.", "With the Fermi level less than 0.84 eV above the valence-band top its energy is below zero, so it would form until it had pushed the Fermi level back.", "The size correction reaches 2.8 eV, so the energy at a charge of +3 is less sure. Only the nearest neighbours are listed, so longer bonds may be left out. HSE06 often makes so wide a gap too narrow, by a few tenths of an eV or, in the widest, by over 2 eV, so levels may lie further from one edge or both than is given, and one just inside the true gap may be missed. The edges' error also passes into the formation energies of charged states, and of those with a shallow or localised carrier.", "The remaining notes are on the crystal's structure and ground state.", "Learned potentials relaxed some other structures of this formula and put them higher, and DFT didn't calculate them, so one may still be lower."]}, "run_times": {"this_property": ["Our DFT code, r²SCAN single point, 2 runs (3 atoms): 4 s (5×5×5 k-mesh) and 5 s (8×8×8 k-mesh) on 4 vCPUs (AMD EPYC).", "Our DFT code, r²SCAN single point with band energies, 2 runs (3 atoms, 5×5×5 k-mesh): 5 s (bands at 9 k-points) and 6 s (bands at 47 k-points) on 4 vCPUs (AMD EPYC).", "Our DFT code, HSE06 single point with band energies (3 atoms, 5×5×5 k-mesh, bands at 1 k-point): 8 s on 16 vCPUs (AMD EPYC).", "Our DFT code, r²SCAN single point with band energies (3 atoms, 6×6×6 k-mesh, bands at 4 k-points): 6 s on 4 vCPUs (AMD EPYC).", "Our DFT code, r²SCAN DFPT Γ-point phonons, permittivity and Born charges with their ground state (3 atoms, 6×6×6 k-mesh, further k-points of its own for the field's response): 21 s on 4 vCPUs (AMD EPYC).", "pydefect, finite-size charge corrections, 37 runs: 1 to 2 s each on 4 vCPUs, summing to 72 s.", "Its runs, timed or not, include those on the perfect crystal, and any on an element, but not those behind its hull of competing phases."]}}